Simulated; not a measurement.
{"formula": "RbAgYBr6", "space_group": "C2", "property": "refractive index and optical absorption", "method": {"name": "r²SCAN+rVV10 by independent particles, moved to HSE06's gap, without excitons, local fields, phonons or spin–orbit coupling", "program": "dft", "known_error": "We have no test on magnets, and in our tests on 54 other crystals with direct gaps over 1.2 eV, it missed the refractive index measured below the gap by 3% on average."}, "notes": ["The onsets share the error of HSE06's gap. We have no test on such magnets, and in our tests on 44 magnetic insulators of 3d metals HSE06 missed the measured gap by 0.7 eV on average.", "The remaining notes are on the crystal's structure and ground state.", "Without a U, the gap in r²SCAN+rVV10 of a compound with moments on an open d shell can be several times too narrow.", "r²SCAN+rVV10 can choose the wrong magnetic order, or give one to a crystal that really has none."], "caution": "Some of these results are doubtful; see the notes after them.", "structure": {"cell": {"a": 7.532, "b": 11.757, "c": 7.279, "beta": 95.47}, "sites": [["Rb", "2a", 0, 0, 0], ["Ag", "2b", 0, 0.3142, 0.5], ["Y", "2b", 0, 0.6616, 0.5], ["Br", "4c", 0.1154, 0.4744, 0.7286], ["Br", "4c", 0.1877, 0.7945, 0.7549], ["Br", "4c", 0.191, 0.1615, 0.6928]], "relaxed_in": "r²SCAN+rVV10", "starting_structure": "a calculated one from the Alexandria database"}, "values": {"refractive_index_at_long_wavelengths": 2.01, "electronic_permittivity": 4.02, "refractive_index_at_589_nm": 1.77, "refractive_index_at_589_nm_by_polarisation": {"along b": 1.65, "at 28° from a": 1.73, "at 33° from c": 2.19}, "birefringence_at_long_wavelengths": 0.344, "birefringence_at_589_nm": 0.541, "abbe_number": null, "onset_of_direct_absorption_at_1_per_μm_eV": 1.26, "onset_above_band_gap_eV": 0.05, "onset_of_direct_absorption_at_10_per_μm_eV": 1.29, "direct_absorption_at_589_nm_per_μm": 20, "efficiency_of_an_ideal_solar_cell_0.5_μm_thick_by_direct_absorption_percent": 23.4}, "ground_state": {"method": "r²SCAN+rVV10", "program": "dft", "energy_above_hull_meV_per_atom": 63, "magnetic_order": "antiferromagnetic"}, "notes_on_the_results": {"notes": ["Every transition is moved up by 0.73 eV, which makes the least direct gap 1.26 eV, as in HSE06. The band gap in HSE06 is 1.20 eV, and without phonons nothing is absorbed between the two.", "The transition across r²SCAN+rVV10's least direct gap is weak: its Kane energy 2|p|²/m is 0.02 eV, as a mean over polarisations. No transition at that point up to 3.0 eV higher has a mean Kane energy of 1 eV. But absorption is strong just above that gap, so the transition across the least direct gap doesn't describe the edge.", "Up to 8 eV, the mean ε₂, smoothed by 0.1 eV, has peaks of 3.1 at 2.1 eV, 1.4 at 3.7 eV, 0.26 at 4.6 eV and 3.3 at 6.2 eV.", "Light of 589 nm lies above the direct gap, so the index there is the real part of a complex one, which we haven't tested and which can change fast with the wavelength. The mean index doesn't rise from 656 nm to 486, where it is 2.67 and 1.54, so it has no Abbe number.", "Sunlight (AM1.5G) offers 39.8 mA/cm² above the band gap of 1.20 eV, of which a film 500 nm thick on a mirror, with no reflection at its front, absorbs 28.3 by direct transitions. With only the radiative loss of a perfect absorber with that gap, a film's efficiency would be 23.4%. That is as uncertain as the absorption near the edge.", "The shift exceeds the gap that it corrects, so the strength of the absorption near the edge is uncertain. Where that absorption is strong, the index is uncertain too, even at long wavelengths. In a magnet one shift for all transitions is crude, and those within an ion's own shell, which colour many such crystals, are missing."]}, "run_times": {"this_property": ["HSE06 single point with band energies (18 atoms, 12 k-points, bands at 4 k-points, spin-polarised): 81 s on 16 vCPUs (Intel Xeon).", "r²SCAN+rVV10 single point with independent-particle optics (18 atoms, 75 k-points, 200 bands, k·p interpolation between the k-points, spin-polarised): 2.8 min on 16 vCPUs (Intel Xeon).", "r²SCAN+rVV10 single point with independent-particle optics (18 atoms, 75 k-points, 1 k-point for the optics, 41 empty bands, spin-polarised): 2.8 min on 16 vCPUs (Intel Xeon).", "Together these used 1.8 vCPU-hours."]}}